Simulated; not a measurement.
{"material": "amorphous SiO₂/largely crystalline HfO₂ with an oxide layer of 75% Y and 25% Ge", "family": "dipole layers between amorphous silica and largely crystalline hafnia", "design": {"dopant": "Y", "codopant": "Ge", "share": 25}, "added_cations_1e14_per_cm2": {"Ge": 1.81, "Y": 5.44}, "method": "Learned potentials made this structure. NEP89 quenched the two films, and PET-MAD relaxed them, and then, with every mass set to 25 u, melted the middle of the stack at 5000 K, held it at 3200 K for 4.5 ps, cooled it to 1400 K in 9 ps and then to 100 K, and relaxed it. r²SCAN at 500 eV (PAW, Γ point, dipole correction) then relaxed it for up to 12 steps, towards 0.12 eV/Å. Atoms tagged 0 stayed where the potentials put them, and those tagged 2 moved as one body. The undoped stacks' and crystalline oxides' values were calculated beforehand in the DFT code, with the same PAW files. A threshold shift is the vacuum step of a blank, which is the same stack with a layer of HfO₂, less this stack's.", "check_against_measurements": "This method missed its check: for six elements, differences between mean shifts were 0.32 V off, where 0.25 was allowed and predicting no change gives 0.44. That supports a large change's direction, and not its size. The other quantities are unchecked. No measured shift was compared for Ge. Measured with Y alone, in other stacks: −0.14 V for 0.1 nm of its oxide, and −0.22 V for 0.7 nm (Zheng et al., IEEE Transactions on Electron Devices, 2022).", "limits": "There is no silicon channel, gate metal or fixed charge, and the layer was put at the interface by hand. The potentials have no explicit long-range electrostatics. PET-MAD's energies favour large dipoles more than r²SCAN's do, so it probably exaggerates differences between layers. The slab's free faces can set its gap. The melt's height is fixed by an assumed volume for each oxide, which the added thickness mostly repeats.", "note": "This is one small glass. Its step scatters from glass to glass by 0.6 to 1.2 V, depending on the layer, so only the mean of many is a prediction. A state's shares are as the DFT code divides it among the atoms, and another division would give other shares.", "zero_of_the_shifts": "The blank only adds HfO₂ to HfO₂, which should shift nothing, yet its vacuum step lies 0.26 ± 0.05 V from that of the stack with no layer, for an unknown cause. So the zero of these shifts is unsure by about that much, and those from the blank were mostly more negative than the measured ones.", "threshold_shift_of_all_cells_V": {"mean": -0.322, "standard_error": 0.075, "cells": 128, "mean_from_the_stack_with_no_layer": -0.057}, "r2SCAN": {"vacuum_step_hafnia_less_silica_eV": 0.18, "slab_gap_eV": 3.773, "highest_filled_state_shares": {"Si": 0.0, "O": 0.96, "Hf": 0.04, "Y": 0.0, "Ge": 0.0}, "lowest_empty_state_shares": {"Si": 0.14, "O": 0.66, "Hf": 0.02, "Y": 0.17, "Ge": 0.01}, "threshold_shift_V": -1.031, "largest_force_left_eV_per_angstrom": 0.107, "dopants": {"Ge": {"effective_coordination_number": 4.25, "oxygen_bond_angstrom": 1.788, "share_of_its_oxygens_on_Si": 0.22, "share_of_its_oxygens_on_Hf": 0.56}, "Y": {"effective_coordination_number": 4.63, "oxygen_bond_angstrom": 2.244, "share_of_its_oxygens_on_Si": 0.46, "share_of_its_oxygens_on_Hf": 0.46}}, "Si_O_Si_bridges": 42, "oxygens_on_one_Si": 12, "O_O_bonds": 0}, "structure_from_the_learned_potentials": {"cell_angstrom": [10.5, 10.5, 29.0], "elements": "Si O Si O O O O O O Si O O O O Si Si O Si O Si O O O O Si O Si Si O O Si O O Si Si Si O O O Si O Si O O O Si Si Si Si O O O O O O O O O O O Si Si O O Si O O Si O O O O O O O Hf Hf O O Hf O O O Hf O O Hf O Hf O O Hf O Hf O O Hf Hf O O Hf O O Hf O O O O Hf Hf Hf O O O O O Hf O Hf O O O O O O O O Hf Hf O O O Hf Hf Hf O O O O O O Hf Hf O O O O O O Y Y O Y O O O Y Y Ge O O O Y Ge O", "tags": "000101000011010100011110011110011111011001010010000110010001110111100011112121111121212121212111112212112121222211122122222112111221221212221222111111111111111111111", "positions_angstrom": [[9.522, 5.212, 6.304], [1.116, 10.161, 7.514], [8.882, 2.516, 6.297], [1.952, 8.845, 11.204], [2.77, 6.05, 5.472], [8.272, 2.953, 12.148], [8.828, 3.955, 5.52], [6.67, 3.954, 8.87], [2.35, 8.626, 5.589], [1.227, 9.735, 5.925], [7.691, 7.73, 13.354], [9.113, 5.452, 12.57], [7.623, 1.512, 6.03], [4.321, 8.389, 9.912], [9.323, 7.994, 6.244], [3.411, 4.444, 9.028], [2.025, 3.406, 5.209], [4.542, 7.228, 8.755], [2.175, 1.933, 7.26], [3.265, 9.54, 10.525], [8.249, 0.664, 10.659], [0.87, 1.856, 9.483], [2.385, 2.331, 11.777], [5.944, 7.46, 7.936], [6.15, 8.318, 6.556], [4.103, 10.181, 11.786], [9.118, 6.976, 13.259], [9.865, 8.151, 9.309], [2.803, 0.141, 9.388], [8.635, 5.38, 7.672], [1.447, 2.0, 5.802], [8.001, 0.609, 15.494], [6.16, 2.153, 10.789], [6.709, 0.899, 14.545], [9.223, 4.165, 11.6], [1.399, 2.881, 10.626], [1.71, 0.561, 5.082], [4.265, 3.114, 9.332], [4.8, 7.312, 16.017], [3.375, 7.465, 6.04], [9.518, 6.581, 5.461], [7.448, 1.677, 11.636], [7.717, 8.217, 6.136], [4.3, 5.761, 9.407], [3.365, 7.484, 7.665], [2.111, 4.739, 6.185], [1.084, 7.5, 11.562], [8.258, 4.146, 8.647], [6.875, 0.624, 7.196], [3.033, 4.495, 7.481], [9.944, 7.774, 7.75], [7.044, 0.74, 12.912], [0.189, 3.538, 11.46], [5.924, 9.937, 6.648], [8.842, 2.826, 7.895], [10.219, 9.766, 9.539], [4.935, 7.755, 5.585], [0.576, 4.932, 6.684], [10.242, 9.147, 5.555], [0.251, 7.15, 10.167], [8.62, 10.096, 9.531], [5.788, 2.668, 9.295], [5.98, 1.523, 8.188], [10.336, 7.84, 12.605], [3.808, 6.924, 14.767], [8.816, 4.528, 10.091], [8.357, 4.75, 16.544], [1.67, 0.915, 8.412], [10.326, 1.927, 5.925], [8.086, 10.448, 8.041], [2.119, 4.215, 9.974], [1.982, 6.292, 12.004], [8.402, 8.792, 19.201], [9.874, 9.534, 16.506], [1.461, 4.635, 23.914], [10.382, 0.923, 15.896], [8.467, 6.08, 22.384], [9.513, 6.616, 14.84], [0.922, 5.24, 16.61], [10.183, 7.756, 19.833], [8.501, 1.247, 20.208], [1.432, 1.009, 20.257], [6.71, 2.244, 21.908], [1.433, 5.088, 18.604], [1.455, 2.192, 23.851], [7.338, 3.564, 18.652], [3.21, 3.487, 23.49], [4.852, 3.25, 19.437], [6.711, 3.494, 23.494], [5.512, 4.021, 16.655], [4.964, 9.886, 23.91], [3.29, 1.932, 19.806], [10.208, 7.487, 21.893], [5.057, 4.988, 18.472], [10.068, 6.663, 18.118], [0.929, 1.069, 17.657], [7.666, 2.696, 16.7], [8.103, 9.972, 17.551], [6.714, 10.214, 22.097], [8.467, 9.892, 23.908], [6.602, 1.948, 19.721], [3.214, 4.958, 22.098], [5.465, 8.847, 18.952], [10.308, 1.978, 19.434], [10.211, 10.213, 22.087], [4.126, 2.901, 13.943], [3.209, 2.237, 21.902], [3.272, 5.601, 18.136], [4.965, 0.829, 22.388], [10.214, 8.741, 23.476], [1.462, 0.826, 22.376], [10.203, 2.241, 21.896], [6.611, 1.012, 17.855], [6.423, 5.115, 14.33], [10.033, 3.932, 19.045], [8.463, 2.199, 23.86], [4.965, 6.076, 22.387], [0.93, 4.034, 13.999], [3.216, 8.739, 23.48], [6.725, 7.492, 21.902], [3.218, 7.486, 21.898], [3.216, 10.21, 22.09], [4.958, 4.638, 23.918], [8.468, 6.344, 20.246], [6.475, 2.444, 14.982], [1.464, 7.444, 23.846], [5.034, 0.91, 20.349], [10.172, 4.623, 15.272], [6.606, 7.582, 19.775], [8.474, 7.448, 23.859], [6.714, 4.965, 22.105], [1.156, 6.281, 20.19], [8.462, 0.833, 22.382], [1.464, 6.072, 22.38], [8.574, 5.225, 18.544], [4.957, 2.194, 23.864], [1.963, 3.269, 19.129], [4.97, 7.445, 23.857], [8.464, 4.642, 23.915], [10.213, 4.959, 22.094], [5.268, 6.106, 20.196], [6.72, 8.742, 23.486], [10.21, 3.488, 23.486], [1.465, 9.886, 23.901], [2.273, 7.36, 14.855], [9.087, 1.492, 17.711], [5.398, 10.417, 14.605], [6.78, 6.286, 18.091], [8.278, 8.483, 9.794], [2.587, 4.474, 12.913], [4.78, 9.34, 17.054], [9.474, 2.735, 15.528], [3.11, 1.05, 13.412], [3.786, 5.275, 14.633], [0.877, 9.14, 19.158], [3.441, 0.459, 18.387], [5.837, 8.955, 12.778], [7.008, 6.645, 15.723], [1.893, 10.167, 18.178], [4.542, 7.582, 13.468], [2.424, 9.042, 16.946], [6.968, 8.781, 16.541], [0.76, 7.695, 16.254], [5.187, 4.022, 14.877], [1.366, 0.74, 14.652]]}, "structure_after_r2SCAN": {"cell_angstrom": [10.5, 10.5, 29.0], "elements": "Si O Si O O O O O O Si O O O O Si Si O Si O Si O O O O Si O Si Si O O Si O O Si Si Si O O O Si O Si O O O Si Si Si Si O O O O O O O O O O O Si Si O O Si O O Si O O O O O O O Hf Hf O O Hf O O O Hf O O Hf O Hf O O Hf O Hf O O Hf Hf O O Hf O O Hf O O O O Hf Hf Hf O O O O O Hf O Hf O O O O O O O O Hf Hf O O O Hf Hf Hf O O O O O O Hf Hf O O O O O O Y Y O Y O O O Y Y Ge O O O Y Ge O", "tags": "000101000011010100011110011110011111011001010010000110010001110111100011112121111121212121212111112212112121222211122122222112111221221212221222111111111111111111111", "positions_angstrom": [[9.522, 5.212, 6.304], [1.116, 10.161, 7.514], [8.882, 2.516, 6.297], [1.991, 8.872, 11.145], [2.77, 6.05, 5.472], [8.24, 2.976, 12.131], [8.828, 3.955, 5.52], [6.67, 3.954, 8.87], [2.35, 8.626, 5.589], [1.227, 9.735, 5.925], [7.759, 7.739, 13.196], [9.193, 5.446, 12.542], [7.623, 1.512, 6.03], [4.357, 8.404, 9.883], [9.323, 7.994, 6.244], [3.396, 4.447, 9.029], [2.025, 3.406, 5.209], [4.542, 7.228, 8.755], [2.175, 1.933, 7.26], [3.308, 9.563, 10.487], [8.273, 0.728, 10.597], [0.86, 1.836, 9.469], [2.423, 2.324, 11.722], [5.944, 7.46, 7.936], [6.15, 8.318, 6.556], [4.172, 10.2, 11.718], [9.188, 6.992, 13.188], [9.879, 8.165, 9.307], [2.841, 0.153, 9.343], [8.635, 5.38, 7.672], [1.447, 2.0, 5.802], [8.075, 0.587, 15.348], [6.141, 2.152, 10.776], [6.753, 0.883, 14.461], [9.228, 4.153, 11.58], [1.396, 2.859, 10.613], [1.71, 0.561, 5.082], [4.259, 3.124, 9.317], [4.853, 7.303, 15.915], [3.375, 7.465, 6.04], [9.518, 6.581, 5.461], [7.447, 1.693, 11.598], [7.717, 8.217, 6.136], [4.29, 5.764, 9.407], [3.365, 7.484, 7.665], [2.111, 4.739, 6.185], [1.159, 7.504, 11.5], [8.258, 4.146, 8.647], [6.875, 0.624, 7.196], [3.033, 4.495, 7.481], [9.944, 7.774, 7.75], [7.054, 0.704, 12.827], [0.149, 3.452, 11.413], [5.924, 9.937, 6.648], [8.842, 2.826, 7.895], [10.238, 9.781, 9.525], [4.935, 7.755, 5.585], [0.576, 4.932, 6.684], [10.242, 9.147, 5.555], [0.296, 7.162, 10.119], [8.643, 10.114, 9.523], [5.78, 2.674, 9.288], [5.98, 1.523, 8.188], [10.428, 7.834, 12.552], [3.856, 6.923, 14.674], [8.819, 4.547, 10.079], [8.44, 4.728, 16.37], [1.67, 0.915, 8.412], [10.326, 1.927, 5.925], [8.086, 10.448, 8.041], [2.095, 4.204, 9.951], [2.089, 6.3, 11.869], [8.519, 8.734, 19.026], [9.953, 9.518, 16.338], [1.6, 4.584, 23.731], [10.468, 0.905, 15.75], [8.605, 6.028, 22.201], [9.561, 6.646, 14.764], [1.001, 5.167, 16.452], [10.3, 7.7, 19.666], [8.632, 1.201, 20.025], [1.576, 0.902, 20.052], [6.848, 2.193, 21.725], [1.527, 5.016, 18.434], [1.594, 2.14, 23.668], [7.429, 3.543, 18.486], [3.349, 3.436, 23.307], [4.96, 3.21, 19.257], [6.85, 3.443, 23.311], [5.636, 4.072, 16.486], [5.103, 9.834, 23.727], [3.422, 1.894, 19.641], [10.347, 7.436, 21.71], [5.166, 4.962, 18.33], [10.167, 6.62, 17.941], [1.048, 1.05, 17.486], [7.78, 2.679, 16.547], [8.193, 9.929, 17.402], [6.853, 10.163, 21.914], [8.606, 9.84, 23.725], [6.727, 1.916, 19.555], [3.353, 4.907, 21.915], [5.641, 8.855, 18.785], [10.452, 1.938, 19.258], [10.35, 10.162, 21.904], [4.238, 2.925, 13.793], [3.348, 2.186, 21.719], [3.369, 5.506, 17.972], [5.103, 0.777, 22.205], [10.353, 8.689, 23.293], [1.601, 0.774, 22.192], [10.342, 2.19, 21.714], [6.722, 0.987, 17.682], [6.507, 5.129, 14.122], [10.119, 3.875, 18.83], [8.601, 2.148, 23.677], [5.103, 6.025, 22.204], [1.01, 4.053, 13.835], [3.355, 8.688, 23.297], [6.863, 7.441, 21.719], [3.357, 7.434, 21.715], [3.355, 10.159, 21.907], [5.097, 4.586, 23.735], [8.595, 6.293, 20.07], [6.558, 2.439, 14.855], [1.603, 7.392, 23.663], [5.165, 0.875, 20.168], [10.243, 4.62, 15.11], [6.741, 7.559, 19.609], [8.613, 7.397, 23.676], [6.852, 4.913, 21.922], [1.274, 6.236, 19.994], [8.601, 0.781, 22.199], [1.602, 6.02, 22.197], [8.679, 5.194, 18.364], [5.096, 2.143, 23.681], [2.018, 3.206, 19.038], [5.108, 7.393, 23.674], [8.602, 4.591, 23.732], [10.352, 4.907, 21.911], [5.39, 6.081, 20.025], [6.858, 8.69, 23.303], [10.349, 3.437, 23.303], [1.604, 9.834, 23.718], [2.312, 7.317, 14.737], [9.198, 1.456, 17.537], [5.428, 10.427, 14.548], [6.89, 6.273, 17.927], [8.296, 8.504, 9.802], [2.695, 4.494, 12.815], [4.877, 9.352, 16.91], [9.575, 2.721, 15.37], [3.22, 1.06, 13.35], [3.879, 5.277, 14.523], [0.968, 9.069, 18.926], [3.573, 0.442, 18.2], [5.899, 8.927, 12.696], [7.057, 6.607, 15.619], [2.01, 10.157, 18.039], [4.576, 7.595, 13.369], [2.535, 9.036, 16.79], [7.077, 8.753, 16.352], [0.831, 7.702, 16.172], [5.297, 4.042, 14.722], [1.47, 0.742, 14.526]]}, "run_times": ["melt and quench of 2 cells with the learned potential PET-MAD, 64 runs (165 atoms): 2,286 to 6,324 s each on 4 vCPUs (AMD EPYC, Intel Xeon).", "r²SCAN relaxation, 128 runs (165 atoms): 93 to 1,275 s each on 16 vCPUs (AMD EPYC, Intel Xeon).", "HSE06 single point, 4 runs (165 atoms): 415 to 929 s each on 16 vCPUs (AMD EPYC, Intel Xeon)."]}